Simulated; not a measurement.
{"formula": "Cd2V2O7", "space_group": "C2/m", "property": "quasiparticle band gap", "method": {"name": "G₀W₀ from r²SCAN with the DFT code's correction for the incomplete basis, without phonons or spin–orbit coupling, but for the values that name the coupling", "program": "The DFT code, with the basis correction from", "known_error": "In our tests on 28 compounds of Ti, V or Cr, G₀W₀ from r²SCAN with the basis correction and the self-energy's diagonal alone missed 9 measured band gaps by 0.3 eV on average (by 6% in the median) and by 0.9 at worst, and was too wide in 7 and too narrow in 2. It lay from 0.27 eV below to 2.61 eV above the 19 measured optical gaps, which excitons can lower, and differed from them by 32% in the median. Spin–orbit coupling was included in 24 of those tests."}, "notes": ["For the gap with spin–orbit coupling, each band edge is moved as the coupling moves it in r²SCAN.", "Excitons absorb light below this gap: by some tens of meV in a covalent semiconductor, by up to several tenths of an eV in an oxide, and by 1 to 4 eV where molecular ions or separate groups, such as NO₂⁻ or VO₄³⁻, hold them.", "Coordinates of k are in the reciprocal axes of the conventional cell."], "values": {"band_gap_eV": 4.25, "gap_type": "indirect", "valence_top_at": "zone-boundary point k = (0, 0, 0.5)", "conduction_bottom_at": "near k = (0.5, 0.01, −0.21)", "least_direct_gap_eV": 4.46, "least_direct_gap_at": "near k = (0.53, 0.22, −0.22)", "numerical_error_eV": 0.25, "quasiparticle_weight_at_valence_top": 0.74, "quasiparticle_weight_at_conduction_bottom": 0.74, "gap_between_the_same_states_in_r²SCAN_eV": 2.85, "gap_between_the_same_states_with_bare_exchange_eV": 14.5, "band_gap_with_spin_orbit_eV": 4.25, "least_direct_gap_with_spin_orbit_eV": 4.46}, "structure": {"cell": {"a": 7.049, "b": 9.028, "c": 4.991, "beta": 103.09}, "sites": [["Cd", "4g", 0, 0.3059, 0], ["V", "4i", 0.2267, 0, 0.4083], ["O", "2c", 0, 0, 0.5], ["O", "4i", 0.3949, 0, 0.7113], ["O", "8j", 0.2376, 0.1552, 0.2203]], "relaxed_in": "r²SCAN", "starting_structure": "a calculated one from the Materials Project"}, "ground_state": {"method": "r²SCAN", "program": "dft", "energy_above_hull_meV_per_atom": 0, "band_gap_eV": 2.85, "magnetic_order": "none"}, "notes_on_the_results": {"notes": ["On 36 k-points, with the screening and the empty bands cut off at 100 eV, G₀W₀'s gap is an unconverged 4.42 eV between the final edge states. Extrapolating the mesh, from 16 and 36 points, changes that by 0.00 eV. The DFT code's own correction for the incomplete basis, taken from two further runs on that finer mesh, one without it and one with it and with the program's own choice of bands and screening cutoff, changes it by −0.16 eV. An edge lies between the mesh's points, where the correction is interpolated. The numerical error is about ±0.25 eV, mostly from the basis. The basis's share of that error isn't measured for this crystal, but is taken as 40% of the correction, and at least 0.25 eV.", "The compact d levels of Cd and V converge very slowly with the basis in GW, so where they form a band edge, the gap rests on the DFT code's correction for that basis, and may be off by a few tenths of an eV. Its accuracy isn't established for Cd and V, where the error may be larger.", "Spin–orbit coupling changes r²SCAN's gap by under 0.02 eV.", "As is usual, this G₀W₀ takes only the self-energy's diagonal, and linearises the quasiparticle equation. The weights Z are from the runs without the basis correction.", "The DFT code gives the quasiparticle levels and their correction for the basis, and our own scripts extrapolate them in k-points and interpolate them onto a denser mesh of k-points."]}, "run_times": {"this_property": ["G₀W₀@r²SCAN quasiparticle energies with their ground state (11 atoms, 16 k-points, 405 bands, 100 eV screening cutoff): 12 s on 4 vCPUs (AMD EPYC).", "G₀W₀@r²SCAN quasiparticle energies with their ground state (11 atoms, 36 k-points, 405 bands, 100 eV screening cutoff): 23 s on 16 vCPUs (Intel Xeon).", "r²SCAN single point with band energies, 2 runs (11 atoms, 60 k-points): 7 s (bands at 4 k-points) and 10 s (bands at 16 k-points) on 4 vCPUs (Intel Xeon).", "G₀W₀@r²SCAN quasiparticle energies without the basis correction, with their ground state (11 atoms, 36 k-points, 405 bands, 100 eV screening cutoff): 37 s on 4 vCPUs (Intel Xeon).", "G₀W₀@r²SCAN quasiparticle energies with the basis correction, with their ground state (11 atoms, 36 k-points, 289 bands, 101 eV screening cutoff): 39 s on 4 vCPUs (Intel Xeon).", "r²SCAN+SOC single point with band energies (11 atoms, 60 k-points, with a search for the band edges over many further k-points): 24 s on 4 vCPUs (AMD EPYC 9R45).", "Together these used 15 vCPU-minutes."]}}